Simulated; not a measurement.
{"formula": "Na2MgS2", "space_group": "Ibam", "property": "electric field gradients and quadrupole couplings", "method": {"name": "r²SCAN", "program": "dft", "known_error": "In our tests on 74 crystals, 83 quadrupole couplings of various elements lay typically 10% from the measured ones, and within 25% four times in five, though small ones can be far off."}, "notes": ["The gradients are for atoms at rest. Vzz is the tensor's principal value of largest size. A coupling is the size of eQVzz/h, for the isotope's tabulated quadrupole moment Q (Stone, IAEA, INDC(NDS)-0833, 2021).", "The remaining notes are on the crystal's structure and ground state.", "The gap in r²SCAN is typically 20 to 30% too narrow, by our tests."], "structure": {"cell": {"a": 6.729, "b": 10.85, "c": 6.135}, "sites": [["Na", "8j", 0.131, 0.3558, 0], ["Mg", "4a", 0, 0, 0.25], ["S", "8j", 0.2208, 0.1089, 0]], "relaxed_in": "r²SCAN", "starting_structure": "a calculated one, made by putting other elements into a structure from the Materials Project or the Crystallography Open Database and relaxing it with the learned potential PET-OMat"}, "values": {"sites": {"Na": {"Vzz_1e21_V_per_m2": -1.17, "asymmetry": 0.78, "Vzz_axis": "towards a neighbouring S", "isotope": "23Na", "quadrupole_coupling_size_MHz": 2.93, "highest_NQR_line_MHz": 1.61}, "Mg": {"Vzz_1e21_V_per_m2": 1.1, "asymmetry": 0.12, "isotope": "25Mg", "quadrupole_coupling_size_MHz": 5.28, "highest_NQR_line_MHz": 1.58}, "S": {"Vzz_1e21_V_per_m2": -1.79, "asymmetry": 0.58, "isotope": "33S", "quadrupole_coupling_size_MHz": 3.0, "highest_NQR_line_MHz": 1.58}}}, "ground_state": {"method": "r²SCAN", "program": "dft", "energy_above_hull_meV_per_atom": 27, "magnetic_order": "none"}, "run_times": {"this_property": ["r²SCAN single point with electric field gradients (10 atoms, 180 k-points): 10 s on 4 vCPUs (Intel Xeon)."]}}